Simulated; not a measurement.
{"formula": "ScHf3Pt4", "space_group": "Pm", "property": "optical response and colour of a metal", "method": {"name": "r²SCAN", "program": "dft", "known_error": "In our tests on 21 metals, its reflectance near 633 nm missed the measured one by 4 percentage points in the median, but by 19 to 28 in copper, TiN and AuAl₂, and in an earlier test by 38 in VN."}, "notes": ["The spectrum is that of independent particles, without local fields or spin–orbit coupling. The free electrons' damping isn't calculated, but taken as 0.1 eV. The transitions between bands are smeared by 0.1 eV, and their lifetimes, which would smooth peaks and dips, are left out.", "A reflectance is a flat surface's at normal incidence, and the colour is that of its mirror reflection in daylight. They and ε are means over polarisations. The film is free-standing and has that mean ε, and the sunlight is AM1.5G. The sphere is far smaller than the wavelength, and a value for a range is a mean over photon energy. The dip is the lowest clear local minimum from 390 to 750 nm, and its place is only rough.", "The lowest plasmon is taken as the first energy at which ε₁ rises through zero with an ε₂ under 2, or under 5 if that zero is sharp. The strongest peak of energy loss can lie far higher. Over 8 eV ε₁ often grazes zero, so the plasmon can be many eV wide, and another zero could have counted. Its energy hasn't been tested against measurement."], "values": {"unscreened_plasma_energy_of_free_electrons_eV": 3.3, "least_unscreened_plasma_energy_over_polarisations_eV": 3.15, "polarisation_of_plasmon_and_onset": "in the direction in which the crystal conducts best", "lowest_plasmon_eV": 13.51, "interband_onset_eV": null, "reflectance_percent": {"450 nm": 46, "550 nm": 49, "633 nm": 46, "650 nm": 45}, "permittivity_at_633_nm": {"ε1": 6.6, "ε2": 16}, "dip_in_reflectance": {"wavelength_nm": 670, "reflectance_percent": 45}, "interband_ε2": {"0.5 eV": 61, "0.75 eV": 40, "1 eV": 29, "1.25 eV": 20, "1.5 eV": 17, "2 eV": 17, "3 eV": 13, "5 eV": 11}, "colour_CIELAB": {"L*": 75, "a*": -2, "b*": 2, "C*": 3}, "sunlight_absorbed_by_an_opaque_piece_percent": 47, "daylight_through_a_10_nm_film_percent": 26, "width_of_hyperbolic_range_eV": 0.0, "absorption_of_a_small_sphere_in_water_um2_per_um3": {"400 to 700 nm": 14, "700 to 1350 nm": 6.8}, "mean_interband_ε2_from_800_to_2500_nm": 31}, "structure": {"cell": {"a": 5.372, "b": 4.377, "c": 6.339, "beta": 90.37}, "sites": [["Sc", "1a", 0, 0, 0], ["Hf", "1a", 0.2114, 0, 0.4992], ["Hf", "1b", 0.497, 0.5, 0.1438], ["Hf", "1b", 0.7138, 0.5, 0.6435], ["Pt", "1a", 0.5154, 0, 0.8659], ["Pt", "1a", 0.6891, 0, 0.3652], ["Pt", "1b", 0.0186, 0.5, 0.2827], ["Pt", "1b", 0.1946, 0.5, 0.7728]], "relaxed_in": "r²SCAN", "starting_structure": "a guess, made by putting other elements into another crystal's structure, and relaxing or resizing it with learned potentials"}, "ground_state": {"method": "r²SCAN", "program": "dft", "energy_above_hull_meV_per_atom": 19, "magnetic_order": "none"}, "notes_on_the_results": {"notes": ["The free electrons' plasma energy is 3.30 eV (3.5 nearly perpendicular to the ab plane, 3.2 at 7° from a and 3.1 along b). The plasmon is given for light polarised in the direction in which the crystal conducts best. That polarisation's ε₁ first rises through zero at 1.76 eV, but with an ε₂ of 16 that is too damped to count as a plasmon. The lowest zero that is sharp, or has little loss, is the plasmon at 13.51 eV.", "For light polarised in the direction in which the crystal conducts best, the ε₂ of the transitions between bands is already over 1 at 0.3 eV, the lowest energy that is looked at, so no onset is given. A clear window, in which it stays under 1 just above the plasmon, is looked for only where the plasmon lies under 5 eV.", "At 633 nm, depending on the polarisation, the reflectance runs from 43 to 49%, a contrast of 6 points.", "The absorption of a small sphere of it in water has no strong, clear peak between 0.5 and 5 eV, but rises to 45 μm² per μm³ by 5 eV. The sphere's plasmon needs ε₁ near −3.5 and a small ε₂.", "From 4.61 eV to 5.67 eV, ε₁ is negative for one polarisation and positive for another, and that is the widest of several such stretches. But to count as hyperbolic it has to be larger in size than ε₂ in both, and no such range is 0.05 eV wide. Within that stretch it comes nearest at 5.56 eV, where ε is −1.0 + 11i at 12° from c and 1.0 + 11i at 12° from a."]}, "run_times": {"this_property": ["r²SCAN single point with independent-particle optics (8 atoms, 392 k-points, 196-point k-mesh for the optics, 166 bands, k·p interpolation between the k-points): 1.8 min on 4 vCPUs (AMD EPYC)."]}}